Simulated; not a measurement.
{"formula": "CaCo4O8", "space_group": "C2/m", "property": "magnetic ground state among collinear orders", "method": {"name": "r²SCAN+U (U = 2.3 eV on Co)", "program": "dft", "known_error": "On oxides and halides with a U in our tests, it told rightly whether a magnet has a net moment or is an antiferromagnet in 158 of 184, missed measured ordered moments by 0.3 μB on average, and gave an order to 10 of 11 that really have none. Its competing phases and elements may have used one too. Put on one zero, their energies agreed within 0.13 meV per atom in nine of ten, but about one magnetic run in fifty ended in another state."}, "notes": ["The moments are spins alone, and a site's is that within a sphere whose radius is about 0.4 of its atom's shortest bond.", "A label such as Co3 counts that element's sites, in the structure's order.", "In our tests on oxides, the gap in r²SCAN with a U missed measured ones by 0.5 eV on average, and was about as often too wide as too narrow.", "With a U, an order of the d orbitals can distort a crystal far more than it really does."], "caution": "Some of these results are doubtful; see the notes after them.", "values": {"magnetic_order": "antiferromagnetic", "kind_of_order_is_decided_in_this_method": true, "net_moment_μB_per_formula_unit": 0.0, "site_moments_μB": {"Co3": [1.02, -1.02]}, "list_of_orders": [{"order": "spins opposed in all of the Co3–Co3 pairs at 2.80 Å, all at 4.85 Å, none at 5.76 Å and all at 6.33 Å", "energy_meV_per_magnetic_atom": -20}, {"order": "the ground state's order (spins opposed in all of the Co3–Co3 pairs at 2.80 Å, all at 4.85 Å, all at 5.76 Å and none at 6.33 Å)", "energy_meV_per_magnetic_atom": -19.9}, {"order": "spins opposed in all of the Co3–Co3 pairs at 2.80 Å, none at 4.85 Å, all at 5.76 Å and all at 6.33 Å", "energy_meV_per_magnetic_atom": -10.3}, {"order": "spins opposed in all of the Co3–Co3 pairs at 2.80 Å, none at 4.85 Å, none at 5.76 Å and none at 6.33 Å", "energy_meV_per_magnetic_atom": -10.2}, {"order": "parallel spins", "energy_meV_per_magnetic_atom": 0}]}, "structure": {"cell": {"a": 9.686, "b": 5.616, "c": 6.324, "beta": 119.72}, "sites": [["Ca", "2a", 0, 0, 0], ["Co", "2c", 0, 0, 0.5], ["Co", "2d", 0, 0.5, 0.5], ["Co", "4f", 0.25, 0.25, 0.5], ["O", "4i", 0.2252, 0, 0.6719], ["O", "4i", 0.2728, 0, 0.3197], ["O", "8j", 0.0284, 0.2492, 0.3217]], "relaxed_in": "r²SCAN+U (U = 2.3 eV on Co)", "starting_structure": "a calculated one from the Materials Project"}, "ground_state": {"method": "r²SCAN+U", "program": "dft", "energy_above_hull_meV_per_atom": 38}, "notes_on_the_results": {"notes": ["By their coarse meshes of k-points, the list's energies can be several meV off.", "The crystal's relaxation began in space group R-3m with 13 atoms in the primitive cell, and didn't keep that symmetry.", "Spins are opposed in all of the Co3–Co3 pairs at 2.81 Å. The spins form alternating (110) layers, 2.3 Å apart.", "This is the lowest state found from 16 collinear starts. The list's distances and energies, per magnetic atom, are from rougher runs with fewer k-points, on the structure relaxed from parallel spins. With the two compared states relaxed and with the full k-points, this state lies 20 meV per magnetic atom below parallel spins. The order that is lowest in the list has no final run to set against this one, so the pattern of the opposed spins is in doubt. The list leaves out further states, from −7.2 up. The atoms that count as magnetic here are half of the Co.", "The electrons with a U may settle in several states, and this is the lowest that a search found in this cell. The orbitals with a U have less symmetry than the starting structure, and the atoms were free to follow. A run that starts from free atoms' orbitals, with high parallel spins, ends instead in a metal with moments of 2.8 μB. Before DFT's relaxation, which may have begun from a structure that a learned potential had relaxed, that lies 338 meV per atom above the lowest state that a search of the orbitals finds."]}}